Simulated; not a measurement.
{"formula": "Mg3Al14O24", "space_group": "Cm", "property": "infrared spectrum", "method": {"name": "r²SCAN, from the harmonic vibrations at Γ and the Born charges", "program": "dft", "known_error": "In our tests of r²SCAN on 200 measured infrared and Raman lines of 41 crystals, half of the frequencies were within 1.6% and nine in ten within 7%, soft ones worst, but no intensity was compared with a measurement."}, "notes": ["By symmetry, the optical modes are 71A′ + 49A″, seen in both Raman and infrared spectra.", "Only a few kinds of bond are examined in naming a mode's motion, so it may also stretch others.", "The lines are at their harmonic, transverse frequencies. Stability away from Γ wasn't calculated. Intensities are areas, averaged over directions and for a mole of the formula as it's written. A relative one has the largest as 100. Brackets give the direction of the field that is absorbed. Only the main shares of the kinetic energy are given.", "The remaining notes are on the crystal's structure and ground state.", "The gap in r²SCAN is typically 20 to 30% too narrow, by our tests."], "caution": "Some of these results are doubtful; see the notes after them.", "values": {"infrared_active_lines": 120, "strongest_line_cm-1": 443, "its_intensity_km_per_mol": 2427, "total_intensity_km_per_mol": 30215, "highest_polar_longitudinal_frequency_cm-1": 920, "lines": [{"frequency_cm-1": 156, "symmetry": "A″ (∥ b)", "relative_intensity": 0, "raman_active": true, "kinetic_energy": "Al 49%, O 48%"}, {"frequency_cm-1": 177, "symmetry": "A″ (∥ b)", "relative_intensity": 0, "raman_active": true, "kinetic_energy": "Al 42%, O 40%, Mg 18%"}, {"frequency_cm-1": 189, "symmetry": "A′ (⊥ b)", "relative_intensity": 0, "raman_active": true, "kinetic_energy": "Al 45%, O 37%, Mg 19%"}, {"frequency_cm-1": 209, "symmetry": "A′ (⊥ b)", "relative_intensity": 1, "raman_active": true, "kinetic_energy": "Al 53%, O 40%"}, {"frequency_cm-1": 225, "symmetry": "A′ (⊥ b)", "relative_intensity": 1, "raman_active": true, "kinetic_energy": "Al 41%, O 35%, Mg 24%"}, {"frequency_cm-1": 226, "symmetry": "A″ (∥ b)", "relative_intensity": 0, "raman_active": true, "kinetic_energy": "Al 64%, O 32%"}, {"frequency_cm-1": 232, "symmetry": "A′ (⊥ b)", "relative_intensity": 1, "raman_active": true, "kinetic_energy": "Al 50%, O 34%, Mg 16%"}, {"frequency_cm-1": 234, "symmetry": "A″ (∥ b)", "relative_intensity": 0, "raman_active": true, "kinetic_energy": "Al 47%, O 42%"}, {"frequency_cm-1": 236, "symmetry": "A″ (∥ b)", "relative_intensity": 0, "raman_active": true, "kinetic_energy": "Al 49%, O 31%, Mg 20%"}, {"frequency_cm-1": 249, "symmetry": "A′ (⊥ b)", "relative_intensity": 4, "raman_active": true, "kinetic_energy": "O 46%, Al 40%"}, {"frequency_cm-1": 259, "symmetry": "A′ (⊥ b)", "relative_intensity": 0, "raman_active": true, "kinetic_energy": "Al 76%, O 19%"}, {"frequency_cm-1": 260, "symmetry": "A″ (∥ b)", "relative_intensity": 2, "raman_active": true, "kinetic_energy": "Al 52%, O 43%"}, {"frequency_cm-1": 265, "symmetry": "A″ (∥ b)", "relative_intensity": 0, "raman_active": true, "kinetic_energy": "Al 67%, O 29%"}, {"frequency_cm-1": 269, "symmetry": "A″ (∥ b)", "relative_intensity": 0, "raman_active": true, "kinetic_energy": "Al 54%, O 38%"}, {"frequency_cm-1": 275, "symmetry": "A′ (⊥ b)", "relative_intensity": 6, "raman_active": true, "kinetic_energy": "O 61%, Al 34%"}, {"frequency_cm-1": 277, "symmetry": "A″ (∥ b)", "relative_intensity": 1, "raman_active": true, "kinetic_energy": "Al 49%, O 37%"}, {"frequency_cm-1": 286, "symmetry": "A′ (⊥ b)", "relative_intensity": 0, "raman_active": true, "kinetic_energy": "O 43%, Al 34%, Mg 23%"}, {"frequency_cm-1": 286, "symmetry": "A″ (∥ b)", "relative_intensity": 0, "raman_active": true, "kinetic_energy": "Al 51%, O 47%"}, {"frequency_cm-1": 293, "symmetry": "A′ (⊥ b)", "relative_intensity": 1, "raman_active": true, "kinetic_energy": "Al 34%, Mg 33%, O 33%"}, {"frequency_cm-1": 298, "symmetry": "A″ (∥ b)", "relative_intensity": 0, "raman_active": true, "kinetic_energy": "Al 73%, O 24%"}, {"frequency_cm-1": 300, "symmetry": "A′ (⊥ b)", "relative_intensity": 25, "raman_active": true, "kinetic_energy": "O 36%, Mg 34%, Al 31%"}, {"frequency_cm-1": 306, "symmetry": "A′ (⊥ b)", "relative_intensity": 1, "raman_active": true, "kinetic_energy": "Mg 52%, O 25%, Al 22%"}, {"frequency_cm-1": 310, "symmetry": "A″ (∥ b)", "relative_intensity": 0, "raman_active": true, "kinetic_energy": "O 39%, Al 32%, Mg 30%"}, {"frequency_cm-1": 313, "symmetry": "A″ (∥ b)", "relative_intensity": 0, "raman_active": true, "kinetic_energy": "O 36%, Al 35%, Mg 30%"}, {"frequency_cm-1": 319, "symmetry": "A′ (⊥ b)", "relative_intensity": 0, "raman_active": true, "kinetic_energy": "Al 52%, O 32%, Mg 16%"}, {"frequency_cm-1": 324, "symmetry": "A″ (∥ b)", "relative_intensity": 5, "raman_active": true, "kinetic_energy": "Al 50%, O 39%"}, {"frequency_cm-1": 325, "symmetry": "A′ (⊥ b)", "relative_intensity": 2, "raman_active": true, "kinetic_energy": "Al 41%, O 32%, Mg 27%"}, {"frequency_cm-1": 332, "symmetry": "A′ (⊥ b)", "relative_intensity": 0, "raman_active": true, "kinetic_energy": "O 39%, Al 32%, Mg 30%"}, {"frequency_cm-1": 337, "symmetry": "A″ (∥ b)", "relative_intensity": 0, "raman_active": true, "kinetic_energy": "O 53%, Al 44%"}, {"frequency_cm-1": 337, "symmetry": "A′ (⊥ b)", "relative_intensity": 0, "raman_active": true, "kinetic_energy": "Al 50%, O 32%, Mg 18%"}, {"frequency_cm-1": 343, "symmetry": "A′ (⊥ b)", "relative_intensity": 3, "raman_active": true, "kinetic_energy": "Al 41%, O 39%, Mg 20%"}, {"frequency_cm-1": 350, "symmetry": "A′ (⊥ b)", "relative_intensity": 5, "raman_active": true, "kinetic_energy": "O 54%, Al 37%"}, {"frequency_cm-1": 354, "symmetry": "A′ (⊥ b)", "relative_intensity": 2, "raman_active": true, "kinetic_energy": "O 52%, Al 40%"}, {"frequency_cm-1": 357, "symmetry": "A″ (∥ b)", "relative_intensity": 2, "raman_active": true, "kinetic_energy": "O 75%, Al 24%"}, {"frequency_cm-1": 360, "symmetry": "A″ (∥ b)", "relative_intensity": 0, "raman_active": true, "kinetic_energy": "O 49%, Al 48%"}, {"frequency_cm-1": 372, "symmetry": "A″ (∥ b)", "relative_intensity": 0, "raman_active": true, "kinetic_energy": "O 75%, Al 23%"}, {"frequency_cm-1": 372, "symmetry": "A′ (⊥ b)", "relative_intensity": 11, "raman_active": true, "kinetic_energy": "O 51%, Al 34%, Mg 15%"}, {"frequency_cm-1": 379, "symmetry": "A′ (⊥ b)", "relative_intensity": 2, "raman_active": true, "kinetic_energy": "O 57%, Al 34%"}, {"frequency_cm-1": 384, "symmetry": "A′ (⊥ b)", "relative_intensity": 3, "raman_active": true, "kinetic_energy": "O 59%, Al 31%"}, {"frequency_cm-1": 386, "symmetry": "A″ (∥ b)", "relative_intensity": 2, "raman_active": true, "kinetic_energy": "O 82%"}, {"frequency_cm-1": 390, "symmetry": "A′ (⊥ b)", "relative_intensity": 2, "raman_active": true, "kinetic_energy": "Al 48%, O 34%, Mg 18%"}, {"frequency_cm-1": 396, "symmetry": "A′ (⊥ b)", "relative_intensity": 2, "raman_active": true, "kinetic_energy": "O 53%, Al 39%"}, {"frequency_cm-1": 396, "symmetry": "A″ (∥ b)", "relative_intensity": 4, "raman_active": true, "kinetic_energy": "O 85%"}, {"frequency_cm-1": 403, "symmetry": "A′ (⊥ b)", "relative_intensity": 23, "raman_active": true, "kinetic_energy": "Al 51%, O 43%"}, {"frequency_cm-1": 406, "symmetry": "A″ (∥ b)", "relative_intensity": 4, "raman_active": true, "kinetic_energy": "O 69%, Al 20%"}, {"frequency_cm-1": 408, "symmetry": "A′ (⊥ b)", "relative_intensity": 5, "raman_active": true, "kinetic_energy": "Al 51%, O 43%"}, {"frequency_cm-1": 414, "symmetry": "A′ (⊥ b)", "relative_intensity": 15, "raman_active": true, "kinetic_energy": "O 47%, Al 47%"}, {"frequency_cm-1": 417, "symmetry": "A″ (∥ b)", "relative_intensity": 3, "raman_active": true, "kinetic_energy": "O 64%, Al 34%"}, {"frequency_cm-1": 419, "symmetry": "A″ (∥ b)", "relative_intensity": 1, "raman_active": true, "kinetic_energy": "O 85%"}, {"frequency_cm-1": 426, "symmetry": "A′ (⊥ b)", "relative_intensity": 63, "raman_active": true, "kinetic_energy": "O 74%, Al 26%", "motion": "stretches Al–O"}, {"frequency_cm-1": 433, "symmetry": "A′ (⊥ b)", "relative_intensity": 2, "raman_active": true, "kinetic_energy": "O 68%, Al 26%"}, {"frequency_cm-1": 433, "symmetry": "A″ (∥ b)", "relative_intensity": 1, "raman_active": true, "kinetic_energy": "O 80%, Al 17%"}, {"frequency_cm-1": 443, "symmetry": "A″ (∥ b)", "relative_intensity": 100, "raman_active": true, "kinetic_energy": "O 55%, Al 37%", "motion": "stretches Al–O"}, {"frequency_cm-1": 444, "symmetry": "A′ (⊥ b)", "relative_intensity": 2, "raman_active": true, "kinetic_energy": "O 50%, Al 47%"}, {"frequency_cm-1": 451, "symmetry": "A″ (∥ b)", "relative_intensity": 1, "raman_active": true, "kinetic_energy": "O 53%, Al 38%"}, {"frequency_cm-1": 454, "symmetry": "A′ (⊥ b)", "relative_intensity": 3, "raman_active": true, "kinetic_energy": "O 67%, Al 31%"}, {"frequency_cm-1": 473, "symmetry": "A″ (∥ b)", "relative_intensity": 0, "raman_active": true, "kinetic_energy": "O 64%, Al 34%", "motion": "stretches Al–O"}, {"frequency_cm-1": 476, "symmetry": "A″ (∥ b)", "relative_intensity": 4, "raman_active": true, "kinetic_energy": "O 64%, Al 35%", "motion": "stretches Al–O"}, {"frequency_cm-1": 476, "symmetry": "A′ (⊥ b)", "relative_intensity": 43, "raman_active": true, "kinetic_energy": "Al 63%, O 33%"}, {"frequency_cm-1": 480, "symmetry": "A″ (∥ b)", "relative_intensity": 4, "raman_active": true, "kinetic_energy": "Al 46%, O 41%"}, {"frequency_cm-1": 486, "symmetry": "A′ (⊥ b)", "relative_intensity": 57, "raman_active": true, "kinetic_energy": "O 62%, Al 34%", "motion": "stretches Al–O"}, {"frequency_cm-1": 495, "symmetry": "A′ (⊥ b)", "relative_intensity": 43, "raman_active": true, "kinetic_energy": "O 61%, Al 37%", "motion": "stretches Al–O"}, {"frequency_cm-1": 499, "symmetry": "A″ (∥ b)", "relative_intensity": 94, "raman_active": true, "kinetic_energy": "O 63%, Al 33%", "motion": "stretches Al–O"}, {"frequency_cm-1": 502, "symmetry": "A′ (⊥ b)", "relative_intensity": 3, "raman_active": true, "kinetic_energy": "O 59%, Al 40%"}, {"frequency_cm-1": 507, "symmetry": "A″ (∥ b)", "relative_intensity": 0, "raman_active": true, "kinetic_energy": "O 59%, Al 39%"}, {"frequency_cm-1": 509, "symmetry": "A′ (⊥ b)", "relative_intensity": 72, "raman_active": true, "kinetic_energy": "O 70%, Al 28%", "motion": "stretches Al–O"}, {"frequency_cm-1": 515, "symmetry": "A″ (∥ b)", "relative_intensity": 0, "raman_active": true, "kinetic_energy": "O 55%, Al 42%", "motion": "stretches Al–O"}, {"frequency_cm-1": 517, "symmetry": "A′ (⊥ b)", "relative_intensity": 35, "raman_active": true, "kinetic_energy": "O 65%, Al 34%"}, {"frequency_cm-1": 524, "symmetry": "A″ (∥ b)", "relative_intensity": 7, "raman_active": true, "kinetic_energy": "O 84%, Al 15%", "motion": "stretches Al–O"}, {"frequency_cm-1": 525, "symmetry": "A″ (∥ b)", "relative_intensity": 17, "raman_active": true, "kinetic_energy": "O 76%, Al 17%", "motion": "stretches Al–O"}, {"frequency_cm-1": 530, "symmetry": "A′ (⊥ b)", "relative_intensity": 19, "raman_active": true, "kinetic_energy": "O 60%, Al 35%", "motion": "stretches Al–O"}, {"frequency_cm-1": 532, "symmetry": "A″ (∥ b)", "relative_intensity": 4, "raman_active": true, "kinetic_energy": "O 76%, Al 20%", "motion": "stretches Al–O"}, {"frequency_cm-1": 532, "symmetry": "A′ (⊥ b)", "relative_intensity": 22, "raman_active": true, "kinetic_energy": "O 65%, Al 31%", "motion": "stretches Al–O"}, {"frequency_cm-1": 547, "symmetry": "A″ (∥ b)", "relative_intensity": 29, "raman_active": true, "kinetic_energy": "O 63%, Al 35%", "motion": "stretches Al–O"}, {"frequency_cm-1": 549, "symmetry": "A′ (⊥ b)", "relative_intensity": 7, "raman_active": true, "kinetic_energy": "O 73%, Al 22%"}, {"frequency_cm-1": 551, "symmetry": "A′ (⊥ b)", "relative_intensity": 25, "raman_active": true, "kinetic_energy": "O 63%, Al 31%", "motion": "stretches Al–O"}, {"frequency_cm-1": 554, "symmetry": "A′ (⊥ b)", "relative_intensity": 13, "raman_active": true, "kinetic_energy": "O 54%, Al 40%"}, {"frequency_cm-1": 567, "symmetry": "A′ (⊥ b)", "relative_intensity": 6, "raman_active": true, "kinetic_energy": "O 49%, Al 44%"}, {"frequency_cm-1": 568, "symmetry": "A″ (∥ b)", "relative_intensity": 0, "raman_active": true, "kinetic_energy": "O 58%, Al 36%", "motion": "stretches Al–O"}, {"frequency_cm-1": 577, "symmetry": "A′ (⊥ b)", "relative_intensity": 8, "raman_active": true, "kinetic_energy": "Al 49%, O 40%"}, {"frequency_cm-1": 583, "symmetry": "A′ (⊥ b)", "relative_intensity": 6, "raman_active": true, "kinetic_energy": "Al 50%, O 38%"}, {"frequency_cm-1": 584, "symmetry": "A″ (∥ b)", "relative_intensity": 0, "raman_active": true, "kinetic_energy": "O 72%, Al 18%"}, {"frequency_cm-1": 591, "symmetry": "A′ (⊥ b)", "relative_intensity": 37, "raman_active": true, "kinetic_energy": "O 65%, Al 27%", "motion": "stretches Al–O"}, {"frequency_cm-1": 599, "symmetry": "A′ (⊥ b)", "relative_intensity": 7, "raman_active": true, "kinetic_energy": "O 70%, Al 20%"}, {"frequency_cm-1": 601, "symmetry": "A″ (∥ b)", "relative_intensity": 0, "raman_active": true, "kinetic_energy": "O 74%, Al 23%", "motion": "stretches Al–O"}, {"frequency_cm-1": 605, "symmetry": "A′ (⊥ b)", "relative_intensity": 11, "raman_active": true, "kinetic_energy": "O 63%, Al 35%", "motion": "stretches Al–O"}, {"frequency_cm-1": 615, "symmetry": "A′ (⊥ b)", "relative_intensity": 2, "raman_active": true, "kinetic_energy": "O 72%, Al 26%", "motion": "stretches Al–O"}, {"frequency_cm-1": 617, "symmetry": "A″ (∥ b)", "relative_intensity": 1, "raman_active": true, "kinetic_energy": "O 87%", "motion": "stretches Al–O"}, {"frequency_cm-1": 622, "symmetry": "A′ (⊥ b)", "relative_intensity": 6, "raman_active": true, "kinetic_energy": "O 74%, Al 25%", "motion": "stretches Al–O"}, {"frequency_cm-1": 627, "symmetry": "A″ (∥ b)", "relative_intensity": 0, "raman_active": true, "kinetic_energy": "O 76%, Al 23%"}, {"frequency_cm-1": 638, "symmetry": "A″ (∥ b)", "relative_intensity": 5, "raman_active": true, "kinetic_energy": "O 79%, Al 17%"}, {"frequency_cm-1": 645, "symmetry": "A′ (⊥ b)", "relative_intensity": 14, "raman_active": true, "kinetic_energy": "O 64%, Al 34%", "motion": "stretches Al–O"}, {"frequency_cm-1": 646, "symmetry": "A′ (⊥ b)", "relative_intensity": 26, "raman_active": true, "kinetic_energy": "O 77%, Al 21%", "motion": "stretches Al–O"}, {"frequency_cm-1": 650, "symmetry": "A′ (⊥ b)", "relative_intensity": 74, "raman_active": true, "kinetic_energy": "O 55%, Al 43%", "motion": "stretches Al–O"}, {"frequency_cm-1": 657, "symmetry": "A″ (∥ b)", "relative_intensity": 0, "raman_active": true, "kinetic_energy": "O 75%, Al 20%", "motion": "stretches Al–O"}, {"frequency_cm-1": 659, "symmetry": "A′ (⊥ b)", "relative_intensity": 20, "raman_active": true, "kinetic_energy": "O 80%, Al 17%", "motion": "stretches Al–O"}, {"frequency_cm-1": 662, "symmetry": "A″ (∥ b)", "relative_intensity": 11, "raman_active": true, "kinetic_energy": "O 74%, Al 24%", "motion": "stretches Al–O"}, {"frequency_cm-1": 662, "symmetry": "A′ (⊥ b)", "relative_intensity": 0, "raman_active": true, "kinetic_energy": "O 55%, Al 42%", "motion": "stretches Al–O"}, {"frequency_cm-1": 666, "symmetry": "A″ (∥ b)", "relative_intensity": 23, "raman_active": true, "kinetic_energy": "O 85%", "motion": "stretches Al–O"}, {"frequency_cm-1": 670, "symmetry": "A′ (⊥ b)", "relative_intensity": 2, "raman_active": true, "kinetic_energy": "O 62%, Al 37%", "motion": "stretches Al–O"}, {"frequency_cm-1": 686, "symmetry": "A″ (∥ b)", "relative_intensity": 51, "raman_active": true, "kinetic_energy": "O 68%, Al 31%", "motion": "stretches Al–O"}, {"frequency_cm-1": 686, "symmetry": "A′ (⊥ b)", "relative_intensity": 9, "raman_active": true, "kinetic_energy": "O 72%, Al 25%", "motion": "stretches Al–O"}, {"frequency_cm-1": 688, "symmetry": "A′ (⊥ b)", "relative_intensity": 0, "raman_active": true, "kinetic_energy": "O 86%", "motion": "stretches Al–O"}, {"frequency_cm-1": 697, "symmetry": "A″ (∥ b)", "relative_intensity": 1, "raman_active": true, "kinetic_energy": "O 68%, Al 31%", "motion": "stretches Al–O"}, {"frequency_cm-1": 699, "symmetry": "A′ (⊥ b)", "relative_intensity": 2, "raman_active": true, "kinetic_energy": "O 75%, Al 24%", "motion": "stretches Al–O"}, {"frequency_cm-1": 708, "symmetry": "A′ (⊥ b)", "relative_intensity": 2, "raman_active": true, "kinetic_energy": "O 76%, Al 23%", "motion": "stretches Al–O"}, {"frequency_cm-1": 725, "symmetry": "A′ (⊥ b)", "relative_intensity": 20, "raman_active": true, "kinetic_energy": "O 74%, Al 24%", "motion": "stretches Al–O"}, {"frequency_cm-1": 736, "symmetry": "A′ (⊥ b)", "relative_intensity": 0, "raman_active": true, "kinetic_energy": "O 73%, Al 27%", "motion": "stretches Al–O"}, {"frequency_cm-1": 750, "symmetry": "A′ (⊥ b)", "relative_intensity": 11, "raman_active": true, "kinetic_energy": "O 75%, Al 22%", "motion": "stretches Al–O"}, {"frequency_cm-1": 764, "symmetry": "A′ (⊥ b)", "relative_intensity": 2, "raman_active": true, "kinetic_energy": "O 84%", "motion": "stretches Al–O"}, {"frequency_cm-1": 773, "symmetry": "A′ (⊥ b)", "relative_intensity": 0, "raman_active": true, "kinetic_energy": "O 83%, Al 17%", "motion": "stretches Al–O"}, {"frequency_cm-1": 793, "symmetry": "A′ (⊥ b)", "relative_intensity": 0, "raman_active": true, "kinetic_energy": "O 82%, Al 17%", "motion": "stretches Al–O"}, {"frequency_cm-1": 798, "symmetry": "A″ (∥ b)", "relative_intensity": 18, "raman_active": true, "kinetic_energy": "O 71%, Al 29%", "motion": "stretches Al–O"}, {"frequency_cm-1": 805, "symmetry": "A′ (⊥ b)", "relative_intensity": 0, "raman_active": true, "kinetic_energy": "O 76%, Al 22%", "motion": "stretches Al–O"}, {"frequency_cm-1": 809, "symmetry": "A′ (⊥ b)", "relative_intensity": 2, "raman_active": true, "kinetic_energy": "O 87%"}, {"frequency_cm-1": 820, "symmetry": "A″ (∥ b)", "relative_intensity": 19, "raman_active": true, "kinetic_energy": "O 72%, Al 28%", "motion": "stretches Al–O"}, {"frequency_cm-1": 826, "symmetry": "A′ (⊥ b)", "relative_intensity": 4, "raman_active": true, "kinetic_energy": "O 73%, Al 22%", "motion": "stretches Al–O"}, {"frequency_cm-1": 838, "symmetry": "A′ (⊥ b)", "relative_intensity": 10, "raman_active": true, "kinetic_energy": "O 72%, Al 26%", "motion": "stretches Al–O"}, {"frequency_cm-1": 866, "symmetry": "A′ (⊥ b)", "relative_intensity": 2, "raman_active": true, "kinetic_energy": "O 78%, Al 21%", "motion": "stretches Al–O"}, {"frequency_cm-1": 878, "symmetry": "A′ (⊥ b)", "relative_intensity": 13, "raman_active": true, "kinetic_energy": "O 78%, Al 20%", "motion": "stretches Al–O"}]}, "structure": {"cell": {"a": 18.573, "b": 5.679, "c": 8.019, "beta": 114.62}, "sites": [["Mg", "2a", 0, 0, 0], ["Mg", "2a", 0.1724, 0, 0.4174], ["Mg", "2a", 0.5067, 0, 0.755], ["Al", "2a", 0.0913, 0, 0.7106], ["Al", "2a", 0.3333, 0, 0.3383], ["Al", "2a", 0.4166, 0, 0.0467], ["Al", "2a", 0.588, 0, 0.2076], ["Al", "2a", 0.668, 0, 0.672], ["Al", "2a", 0.752, 0, 0.3736], ["Al", "2a", 0.8396, 0, 0.0851], ["Al", "2a", 0.9195, 0, 0.5448], ["Al", "4b", 0.004, 0.2481, 0.3804], ["Al", "4b", 0.1732, 0.2453, 0.0374], ["Al", "4b", 0.3337, 0.242, 0.7231], ["O", "2a", 0.0773, 0, 0.462], ["O", "2a", 0.0963, 0, 0.953], ["O", "2a", 0.2467, 0, 0.1356], ["O", "2a", 0.2669, 0, 0.6333], ["O", "2a", 0.4134, 0, 0.8079], ["O", "2a", 0.4235, 0, 0.2989], ["O", "2a", 0.5816, 0, 0.4526], ["O", "2a", 0.5979, 0, 0.9872], ["O", "2a", 0.7517, 0, 0.1263], ["O", "2a", 0.7557, 0, 0.6238], ["O", "2a", 0.9064, 0, 0.7604], ["O", "2a", 0.9242, 0, 0.3048], ["O", "4b", 0.0005, 0.2216, 0.608], ["O", "4b", 0.0052, 0.2798, 0.151], ["O", "4b", 0.1614, 0.2519, 0.7937], ["O", "4b", 0.1711, 0.2807, 0.279], ["O", "4b", 0.3358, 0.2706, 0.4615], ["O", "4b", 0.3471, 0.2528, 0.9654]], "relaxed_in": "r²SCAN", "starting_structure": "a calculated one from the Materials Project"}, "ground_state": {"method": "r²SCAN", "program": "dft", "energy_above_hull_meV_per_atom": 21, "magnetic_order": "none"}, "notes_on_the_results": {"notes": ["The second strongest line, at 499 cm⁻¹, is 94% as strong as the strongest, so a small error could make them change places.", "The Born charges, as means over directions and each element's atoms, are 2.05 for Mg, 2.85 for Al and −1.92 for O. A line's dipole needn't follow from the mean Born charges, since their principal values run from −2.28 to −1.36 for O."]}, "run_times": {"this_property": ["r²SCAN DFPT Γ-point phonons, permittivity and Born charges with their ground state (41 atoms, 24 k-points, further k-points of its own for the field's response): 1.9 min on 16 vCPUs (AMD EPYC)."]}}